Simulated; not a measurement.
{"formula": "La2Y3Ge4", "space_group": "P2_1/c", "property": "orbital make-up of the electronic states", "method": {"name": "r²SCAN, with Löwdin's projections of the states", "program": "our DFT code", "known_error": "In our tests on 61 crystals, our DFT code and VASP agreed within 0.05 eV on a centre and 1 point on a share nine times in ten, but another choice of orbitals often changes a share by 10 to 60% of itself, and typically moves a centre by 0.1 eV, or by 0.3 for an early metal's d and 0.7 for a metal's p."}, "notes": ["Our DFT code projects the states on free atoms' orbitals, made orthogonal by Löwdin's method, and our own script averages over energy, so counts and shares are approximate.", "A shell's centre is the mean energy of the middle 80% of its filled states, over all its element's atoms, and its marks are the means around their 10% and 90% points. Its count includes its share of the bonds, so a formally empty shell has one too.", "Energies are from the Fermi level, and states are counted down to −12 eV, or −17 for La 5d, Y 4d, Ge 4s and Ge 4p. A shell may have gaps between its marks, so its centre is a mean and needn't be a level. Weight in a distant band can pull a mark far out, and the centre too.", "Densities of states are of both spins, and are converged to about 5%, except beside narrow peaks and in dips. Those at the Fermi level are averaged over about 0.1 eV, so beside a steep edge they take in its tail.", "The rest of the states lies in shells that aren't named, such as most elements' outer s, or in no orbital, as between the atoms. Most metals' empty p shells aren't projected on, so their neighbours' counts and shares take in part of that weight.", "The d shells of La and Y are wide enough to take in part of the neighbours' states, so their weight in the filled states and at the Fermi level can be too high.", "The f shell of La is empty in the free atom, so its count is mixed in from other states, and its weight in the filled states and at the Fermi level depends much on the projection."], "caution": "The crystal's structure or ground state is in some doubt; see the notes after the results.", "values": {"filled_shells": {"La 5d": {"electrons_per_atom": 2.0, "centre_eV": -1.97, "lower_mark_eV": -6.6, "upper_mark_eV": -0.4}, "La 4f": {"electrons_per_atom": 0.2, "centre_eV": -1.24, "lower_mark_eV": -4.0, "upper_mark_eV": -0.3}, "Y 4d": {"electrons_per_atom": 1.9, "centre_eV": -2.02, "lower_mark_eV": -6.8, "upper_mark_eV": -0.4}, "Ge 4s": {"electrons_per_atom": 1.4, "centre_eV": -7.98, "lower_mark_eV": -9.1, "upper_mark_eV": -6.6}, "Ge 4p": {"electrons_per_atom": 3.1, "centre_eV": -1.82, "lower_mark_eV": -3.2, "upper_mark_eV": -0.7}}, "states_at_the_fermi_level_per_eV_per_atom": 0.47, "mean_states_per_eV_per_atom_in_ranges_from_the_fermi_level": {"−1.5 to 0 eV": 0.73, "−0.3 to 0 eV": 0.48, "0 to 0.3 eV": 0.41, "0 to 1.5 eV": 0.58}, "shares_at_the_fermi_level_percent": {"Y 4d": 42, "La 5d": 25, "Ge 4p": 24, "La 4f": 3, "Ge 4s": 2, "the rest": 4}, "states_at_the_fermi_level_per_eV_per_atom_of_its_element": {"La 5d": 0.53, "La 4f": 0.056, "Y 4d": 0.6, "Ge 4s": 0.016, "Ge 4p": 0.26}}, "structure": {"cell": {"a": 8.118, "b": 7.934, "c": 7.82, "beta": 112.11}, "sites": [["La", "4e", 0.3032, 0.1811, 0.437], ["Y", "2a", 0, 0, 0], ["Y", "4e", 0.2628, 0.6603, 0.2704], ["Ge", "4e", 0.0033, 0.1273, 0.6266], ["Ge", "4e", 0.4078, 0.5405, 0.6695]], "relaxed_in": "r²SCAN", "starting_structure": "a calculated one from the Alexandria database"}, "ground_state": {"method": "r²SCAN", "program": "our DFT code", "energy_above_hull_meV_per_atom": 0, "magnetic_order": "ferromagnetic", "kind_of_order_is_decided_in_this_method": false}, "notes_on_the_results": {"notes": ["Within 1.5 eV of the Fermi level the density of states, per eV and atom and averaged over about 0.1 eV, is highest (1.24) at the lower end of that range. Within 1.5 eV of the Fermi level it is lowest (0.36) at +1.30 eV.", "The remaining notes are on the crystal's structure and ground state.", "The magnetic order is undecided, since no order with opposed spins was tried. DFT often gives a metal weak moments that the real one lacks, so this one's may not be real."]}, "run_times": {"this_property": ["Our DFT code, r²SCAN single point with density of states (18 atoms, 5×5×5 k-mesh, 9×9×9 k-mesh for the density of states, spin-polarised): 3.7 min on 16 vCPUs (AMD EPYC)."]}}